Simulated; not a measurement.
{"formula": "CaAg8Bi3", "space_group": "P3m1", "property": "optical response and colour of a metal", "method": {"name": "r²SCAN", "program": "dft", "known_error": "In our tests on 21 metals, its reflectance near 633 nm missed the measured one by 4 percentage points in the median, but by 19 to 28 in copper, TiN and AuAl₂, and in an earlier test by 38 in VN."}, "notes": ["The spectrum is that of independent particles, without local fields or spin–orbit coupling. The free electrons' damping isn't calculated, but taken as 0.1 eV. The transitions between bands are smeared by 0.1 eV, and their lifetimes, which would smooth peaks and dips, are left out.", "A reflectance is a flat surface's at normal incidence, and the colour is that of its mirror reflection in daylight. They and ε are means over polarisations. The film is free-standing and has that mean ε, and the sunlight is AM1.5G. The sphere is far smaller than the wavelength, and a value for a range is a mean over photon energy.", "r²SCAN puts the filled d bands of Ag too high, so any transitions from them begin too low, in a true metal by some tenths of an eV.", "The lowest plasmon is taken as the first energy at which ε₁ rises through zero with an ε₂ under 2, or under 5 if that zero is sharp. The strongest peak of energy loss can lie far higher. Over 8 eV ε₁ often grazes zero, so the plasmon can be many eV wide, and another zero could have counted. Its energy hasn't been tested against measurement."], "values": {"unscreened_plasma_energy_of_free_electrons_eV": 3.17, "least_unscreened_plasma_energy_over_polarisations_eV": 2.63, "polarisation_of_plasmon_and_onset": "across c", "lowest_plasmon_eV": 10.18, "interband_onset_eV": null, "reflectance_percent": {"450 nm": 60, "550 nm": 62, "633 nm": 62, "650 nm": 61}, "permittivity_at_633_nm": {"ε1": -4.9, "ε2": 27}, "interband_ε2": {"0.5 eV": 86, "0.75 eV": 51, "1 eV": 45, "1.25 eV": 33, "1.5 eV": 32, "2 eV": 26, "3 eV": 13, "5 eV": 4.8}, "plasmonic_quality_−ε1/ε2_at_633_nm": 0.18, "colour_CIELAB": {"L*": 83, "a*": -1, "b*": 2, "C*": 2}, "sunlight_absorbed_by_an_opaque_piece_percent": 37, "daylight_through_a_10_nm_film_percent": 19, "width_of_hyperbolic_range_eV": 0.0, "absorption_of_a_small_sphere_in_water_um2_per_um3": {"400 to 700 nm": 14, "700 to 1350 nm": 4.4}, "mean_interband_ε2_from_800_to_2500_nm": 45}, "structure": {"cell": {"a": 5.698, "c": 9.248}, "sites": [["Ca", "1a", 0, 0, 0], ["Ag", "1b", "1/3", "2/3", 0.0603], ["Ag", "1b", "1/3", "2/3", 0.5602], ["Ag", "3d", 0.1651, 0.8349, 0.3117], ["Ag", "3d", 0.5011, 0.4989, 0.8116], ["Bi", "1a", 0, 0, 0.622], ["Bi", "1c", "2/3", "1/3", 0.1099], ["Bi", "1c", "2/3", "1/3", 0.518]], "relaxed_in": "r²SCAN", "starting_structure": "a calculated one from the Alexandria database"}, "ground_state": {"method": "r²SCAN", "program": "dft", "energy_above_hull_meV_per_atom": 98, "magnetic_order": "none"}, "notes_on_the_results": {"notes": ["The free electrons' plasma energy is 3.17 eV (3.4 across c and 2.6 along c). The plasmon is given for light polarised across c, where the crystal conducts best. With the transitions between bands, the lowest plasmon lies at 10.18 eV, where that polarisation's ε₁ rises through zero and ε₂, with the free electrons' part, is 1.3.", "For light polarised across c, the ε₂ of the transitions between bands is already over 1 at 0.3 eV, the lowest energy that is looked at, so no onset is given. A clear window, in which it stays under 1 just above the plasmon, is looked for only where the plasmon lies under 5 eV.", "The absorption of a small sphere of it in water has no strong, clear peak between 0.5 and 5 eV, but rises to 107 μm² per μm³ by 5 eV. The sphere's plasmon needs ε₁ near −3.5 and a small ε₂.", "From 0.3 eV, the lowest energy that is looked at, to 1.48 eV, ε₁ is negative for one polarisation and positive for another. But to count as hyperbolic it has to be larger in size than ε₂ in both, and no such range is 0.05 eV wide. Within that stretch it comes nearest at 0.72 eV, where ε is −23 + 61i across c and 19 + 44i along c."]}, "run_times": {"this_property": ["r²SCAN single point with independent-particle optics (12 atoms, 288 k-points, 184 bands, k·p interpolation between the k-points): 2.2 min on 4 vCPUs (AMD EPYC)."]}}